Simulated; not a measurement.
{"fragment": "Rh(acac)(cod)", "formula": "RhC13H19O2", "covered_by": "Si*, 16 in the cell, or 10.2 a nm²", "abbreviations": {"acac": "acetylacetonate, C5H7O2", "cod": "1,5-cyclooctadiene, C8H12"}, "face": "Rh(111)", "about": "Part of a network of reactions for the thermal atomic layer deposition of Rh on itself. The slab was cut from the crystal at rev-vdW-DF2's lattice (a = 3.811 Å), and is 6.6 Å thick, with its lowest 50% of atoms held. In rev-vdW-DF2's tests of this slab with Cl, CO and an adatom, a finer k-mesh than the energies' moved an energy of adsorption by up to 0.01 eV (0.6%), a wider cell (where the site was the same) by 0.04 eV (2.1%), and more held layers by 0.06 eV (3.0%), where the percentages are of those energies' mean size. The clean slab has no moment in rev-vdW-DF2, but r²SCAN+rVV10 has a magnetic state that is 3 meV an atom lower, which isn't used.", "method": "Plane-wave PAW DFT in our DFT code. rev-vdW-DF2 made the structures and vibrations, from starts that learned potentials proposed, and r²SCAN+rVV10, optB88-vdW and RPBE are single points on those structures. optB88-vdW is close kin to rev-vdW-DF2, so their agreement shows little. RPBE has no dispersion, so it binds large fragments too weakly, to the slab and to each other. A star marks what is adsorbed. Energies are electronic, with no zero-point energy unless they say so. PET-MAD ran with D3 dispersion. The slab is Rh100, with its lowest 50 atoms held, in a cell of 1.57 nm² by 27.5 Å, with a dipole correction. Its k-mesh is 2×2 shifted for structures and 3×3 for energies, which are extrapolated from a Gaussian smearing of 0.2 eV. Each energy had a search for lower electronic states. rev-vdW-DF2's also tested for a magnet, and the other methods have spin only where it found one. In a bond or a structure the slab's atoms are marked (s) and the layer's (l), and z is from the slab's highest atom under the layer alone. Atoms count as bonded within 1.22 times the sum of their covalent radii plus 0.1 Å, and hollows of different stacking aren't told apart. Wavenumbers are with the slab held still, so by the reduced mass the stretch of a bond to one of its atoms is too low, by up to about half where that atom is much the lighter. The layer is held still too, so the stretch of a heavy atom's bond to one of its light atoms can be several times too low. The layer serves as the surface. Its atoms stay near their places in the lowest arrangement found in which all touch the slab, and none of the slab's moves by over about 1.8 Å. Each energy is taken against that layer alone. Whatever the equation names is added to the whole layer. Whether such a layer would form, or last at a process's temperature, isn't tested here.", "the_layer_alone_in_rev-vdW-DF2": {"copies_by_their_bonds": {"Si to 3 Rh": 16}, "contacts_of_bonding_length_between_copies": {"Si–Si": 19}}, "known_errors": ["Against 9 binding energies of H, O and small molecules on Ru, Rh and Ir, derived from measurements, the mean absolute error was 0.33 eV (29% of the mean size) in rev-vdW-DF2, 0.49 (43%) in r²SCAN+rVV10, 0.33 (29%) in optB88-vdW and 0.29 (25%) in RPBE. In rev-vdW-DF2, all of them were too strong. RPBE's error is mostly that of NH₃ and two alkanes, which it binds too weakly or not at all. In rev-vdW-DF2, 7 differences between them of over 0.2 eV (0.61 on average) were 25% off, and 100% had the right sign. So rev-vdW-DF2 missed our pass mark (0.2 eV and 25%, with differences under 50% off and 85% right in sign). Trends between faces are barely tested. No measured case had a halogen, a precursor or a large ligand, or was on Mo or a compound.", "In all 26 whole reactions that were checked against tabulated enthalpies (of metal halides, carbonyls and RuO₄), all four methods put the way from the gaseous precursor to the film too far uphill, by a mean 1.6 to 1.9 eV a molecule (47% to 57% of the mean size). Their spread doesn't show this error, and how it's shared among the steps is unknown.", "That check is of clean faces. Among spectators only two values were checked, water's binding among O on Ru and CO's barrier to burning among O on Rh (with 0.44 of a layer, against the measured 0.5), and the mean absolute error was 0.18 eV (20% of the mean size) in rev-vdW-DF2, 0.33 (37%) in r²SCAN+rVV10, 0.18 (21%) in optB88-vdW and 0.27 (30%) in RPBE. These are too few for a pass.", "A lower arrangement may exist. A fragment that is no step's reactant has seldom had such a start.", "Of 161 random states and tops on covered faces, a search twice as long from another seed found one lower by over 0.1 eV for 29 (18%), by 1.12 eV at most, and only a higher one for 25. It found one for 1 of the 2 that had none.", "In 14 random cases with no spin in the narrower cells, VASP's r²SCAN+rVV10 gave the saddles' heights over their two ends within 0.008 eV of this program's on average (1.0% of their mean size), and 0.04 eV at worst."], "search": "The learned potential PET-MAD relaxed 112 starts, and then 96 changes to the lowest. The starts brought the free molecule down onto the layer, and as that could bond its centre to the surface, 72 more were docked. Another learned potential relaxed the lowest again, with more starts. DFT relaxed 4 of the proposed structures.", "reaction": "Rh(acac)(cod)(g) → Rh(acac)(cod)*", "its_energy_eV": {"covered": {"rev-vdW-DF2": -3.68, "r²SCAN+rVV10": -4.28, "optB88-vdW": -3.8, "RPBE": -1.33, "range": "2.95 eV, 90% of their mean size (0.60 eV without RPBE)", "signs": "agree"}, "clean": {"rev-vdW-DF2": -2.69, "r²SCAN+rVV10": -3.38, "optB88-vdW": -2.74, "RPBE": 0.5}}, "rise_from_the_clean_face_eV": {"rev-vdW-DF2": -0.99, "r²SCAN+rVV10": -0.91, "optB88-vdW": -1.06, "RPBE": -1.84, "range": "0.93 eV, 78% of their mean size (0.15 eV without RPBE)", "signs": "agree"}, "in_rev-vdW-DF2": {"bonded": "Rh to 3 Si; O to 1 Si (×2); C to 1 Si", "bonded_on_the_clean_face": "Rh to 2 Rh; C to 1 Rh (×3); O to 1 Rh (×2)", "bonds_to_the_slab_Å": {"Rh1–Si(l)": [2.3, 2.35, 2.86], "O7–Si(l)": [1.73], "C10–Si(l)": [2.0], "O15–Si(l)": [1.72]}, "own_bonds_Å": {"C2–C6": 1.49, "C6–O7": 1.37, "C6–C8": 1.35, "C8–C10": 1.49, "C10–C11": 1.52, "C10–O15": 1.46, "Rh1–C16": 2.28, "Rh1–C18": 2.31, "C16–C18": 1.39, "C18–C20": 1.51, "C20–C23": 1.55, "Rh1–C26": 2.16, "C23–C26": 1.52, "Rh1–C28": 2.19, "C26–C28": 1.42, "C28–C30": 1.51, "C16–C33": 1.51, "C30–C33": 1.54}, "bader_charge_e": -2.27, "bader_charges_e": {"Rh1": -0.14, "C2": 0.03, "C6": 0.49, "O7": -1.35, "C8": -0.05, "C10": -0.09, "C11": 0.03, "O15": -1.28, "C16": -0.1, "C18": -0.08, "C20": 0.04, "C23": 0.05, "C26": -0.08, "C28": -0.1, "C30": 0.06, "C33": 0.05}, "work_function_eV": {"the_layer_alone": 5.13, "with_it": 4.04}, "structure_Å": "Rh1 0.00 0.00 3.60; C2 -2.15 -4.34 5.04; H3 -1.96 -5.26 4.47; H4 -1.24 -4.12 5.62; H5 -2.98 -4.51 5.74; C6 -2.45 -3.19 4.13; O7 -1.49 -3.01 3.17; C8 -3.50 -2.36 4.28; H9 -4.26 -2.59 5.03; C10 -3.63 -1.05 3.57; C11 -4.17 0.04 4.49; H12 -3.53 0.10 5.39; H13 -4.16 1.01 3.99; H14 -5.20 -0.19 4.80; O15 -2.34 -0.60 3.07; C16 -0.16 -1.00 5.64; H17 -1.11 -1.54 5.53; C18 0.96 -1.54 5.03; H19 0.86 -2.50 4.52; C20 2.37 -1.07 5.29; H21 3.01 -1.48 4.49; H22 2.74 -1.50 6.24; C23 2.54 0.47 5.31; H24 3.56 0.70 4.95; H25 2.48 0.85 6.34; C26 1.55 1.24 4.44; H27 2.01 1.80 3.61; C28 0.30 1.74 4.89; H29 -0.07 2.64 4.39; C30 -0.32 1.47 6.24; H31 -1.41 1.67 6.15; H32 0.05 2.20 6.99; C33 -0.11 0.03 6.75; H34 0.85 -0.05 7.28; H35 -0.89 -0.20 7.49; Si(l) -1.61 -1.74 2.00; Si(l) -0.40 1.19 1.67; Si(l) 0.95 -1.09 1.75; Si(l) -4.50 -1.18 1.77"}, "notes": ["Rh(acac)(cod)* is bound differently on the clean face (Rh to 2 Rh; C to 1 Rh (×3); O to 1 Rh (×2)), so the two faces' values are of unlike states."], "doubts": ["Some of these results are doubtful; see the notes after them."], "notes_on_the_results": {"doubts": ["Rh(acac)(cod)* is 0.29 eV higher in rev-vdW-DF2 in the lowest pose found with no bond past the usual limit.", "In rev-vdW-DF2 2 of 4 starts of Rh(acac)(cod)* didn't stay as they were. The lowest of those became Rh(cod)* + acac*, 0.39 eV below the given state, which may be short-lived."]}, "run_times": ["a search for a fragment's layers with the learned potential PET-MAD (133 atoms): 6,800 s on 16 vCPUs (Intel Xeon).", "anneals by molecular dynamics, and relaxations with a learned potential, and not DFT (116 atoms): 136 s on one shared H100.", "relaxations with a learned potential, and not DFT, 2 runs (116 to 151 atoms): 2 to 48 s each on one shared H100.", "rev-vdW-DF2 relaxation of a slab in our DFT code, 9 runs (116 to 151 atoms): 105 to 3,018 s each on 16 vCPUs (AMD EPYC, Intel Xeon).", "rev-vdW-DF2 single point on a slab in our DFT code, with a search for lower electronic states, 3 runs (116 atoms): 72 to 1,750 s each on 16 vCPUs (AMD EPYC, Intel Xeon).", "a search for a fragment's poses with the learned potential PET-MAD (151 atoms): 4,285 s on 16 vCPUs (Intel Xeon).", "r²SCAN+rVV10 single point on a slab in our DFT code, with a search for lower electronic states, 2 runs (116 to 151 atoms): 696 to 1,183 s each on 16 vCPUs (AMD EPYC, Intel Xeon).", "optB88-vdW single point on a slab in our DFT code, with a search for lower electronic states, 2 runs (116 to 151 atoms): 141 to 224 s each on 16 vCPUs (Intel Xeon).", "RPBE single point on a slab in our DFT code, with a search for lower electronic states, 2 runs (116 to 151 atoms): 104 to 378 s each on 16 vCPUs (AMD EPYC, Intel Xeon).", "a run of our DFT code that needed more memory (151 atoms): 823 s on 16 vCPUs (Intel Xeon).", "rev-vdW-DF2 single point on a slab in our DFT code, with a search for lower electronic states (151 atoms): 1,221 s on 32 vCPUs (Intel Xeon).", "rev-vdW-DF2 force constants of an adsorbate by finite differences in our DFT code, 6 runs (151 atoms): 1,461 to 3,688 s each on 16 vCPUs (AMD EPYC, Intel Xeon)."]}